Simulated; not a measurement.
{"material": "Pm-3m HfIr₃(111) on Pm-3m ScRh₃(111)", "family": "joints between two conductors", "design": {"substrate": "ScRh3", "film": "HfIr3", "fit": 1}, "method": "One abrupt interface between two stoichiometric slabs in vacuum, at 0 K, with the film strained to the substrate. Indices are on the axes of each space group's standard setting. Each crystal was relaxed beforehand in r²SCAN+rVV10 in VASP. The learned potential PET-MAD ranked its faces and endings, and with D3 chose the arrangement, and but for magnetic metals and some other magnets set the film's thinning and inner displacements and each slab's far face, which DFT holds as they are. r²SCAN+rVV10 in our DFT code (PAW, 480 eV, dipole correction) relaxed up to 6 Å on each side of the interface, and the same atoms of each slab alone, for up to three pairs of endings. The values are those of the pair with the highest work of separation less the cost of its two cuts, which is the potential's less what the bare slabs gain in DFT.", "check_against_measurements": {"summary": "The works were compared with published values for 30 pairs. The 6 pairs of solid elements, whose values rest on estimated surface energies, were 0.27 J/m² off (root mean square), but the 24 of a metal on a carbide, nitride or boride, mostly measured as liquid drops and then raised by 28% (the median by which the solid metals' calculated surface energies exceed their liquids' measured surface tensions), were 1.3 J/m² too high on average, and their differences hardly beat predicting none (1.15 against 1.26 J/m²). The work functions of 41 faces, nearly all of elements, were 0.31 eV off, and 0.11 eV too low on average. Works between other compounds, and the distance, are unchecked. About a fifth of the library was added after this comparison: most of its magnets, ordered alloys and semimetals, every crystal of over 24 atoms, and those with Pr, Nd or a noble gas.", "properties": {"work of separation": {"bar": "missed, with an error in a change of 1.18 J/m², against a bar of 0.45 and 1.44 for predicting no change", "least_change_taken_as_resolved": "1.45 J/m²"}, "contact potential": {"bar": "missed, with an error in a change of 0.41 eV, against a bar of 0.30 and 0.82 for predicting no change", "least_change_taken_as_resolved": "0.45 eV"}}}, "warnings": ["Nothing tests how far the two crystals would react in time, or whether this interface could be grown. Other faces, endings or oxygen contents can give very different values."], "substrate": {"formula": "ScRh3", "space_group": "Pm-3m", "lattice_lengths_A": [3.891, 3.891, 3.891], "face": "(111)", "cells_in_the_ending": 1, "outer_planes_before_relaxing": "ScRh₃, ScRh₃ at 2.2 Å", "on_the_relaxed_bare_face": "each element's outermost atom lies at a depth of 0.0 Å for Sc and 0.1 Å for Rh", "bare_work_function_eV": 4.33}, "film": {"formula": "HfIr3", "space_group": "Pm-3m", "lattice_lengths_A": [3.926, 3.926, 3.926], "face": "(111)", "cells_in_the_ending": 1, "outer_planes_before_relaxing": "HfIr₃, HfIr₃ at 2.3 Å", "on_the_relaxed_bare_face": "each element's outermost atom lies at a depth of 0.0 Å for Hf and 0.1 Å for Ir", "note": "The lattice lengths are the unstrained crystal's, and the bare levels the strained film's.", "bare_work_function_eV": 4.95}, "fit": "1 cell of HfIr₃(111) on 1 of ScRh₃(111), with [01-1] along [10-1], in 26.2 Å² and 48 atoms; the film is strained by −0.9% and −0.9% in the plane and +0.5% along its normal", "values": {"work_of_separation_J_per_m2": 5.29, "shortest_distance_across_A": 2.76, "contact_potential_eV": 0.62}, "standard_errors": {}, "definitions": {"work_of_separation_J_per_m2": "The energy to part the interface into two relaxed slabs, with the film still strained.", "shortest_distance_across_A": "The shortest distance between an atom of the substrate and one of the film.", "contact_potential_eV": "The film's work function less the substrate's, on the bare faces that join."}, "search": ["the learned potential PET-MAD, with D3's dispersion, relaxed 32 placings, and has a work of separation of 5.60 J/m² for this one", "ScRh₃ ends, before relaxing and in one cell of its face, in ScRh₃, ScRh₃ at 2.2 Å", "HfIr₃ ends, before relaxing and in one cell of its face, in HfIr₃, HfIr₃ at 2.3 Å"], "other_endings": [], "bonding": "shortest distance across 2.76 Å (Ir–Sc, the film's atom first); contacts within 1.17 times their covalent radii and 0.7 Å of both atoms' shortest: Ir–Sc 11.4 per nm² at 2.76 Å, Hf–Rh 11.4 per nm² at 2.76 Å, Ir–Rh 22.9 per nm² at 2.76–2.77 Å", "structure": {"cell_A": [[5.503, 0.0, 0.0], [-2.751, 4.765, 0.0], [0.0, 0.0, 38.4]], "symbols": "Sc Rh Rh Rh Sc Rh Rh Rh Sc Rh Rh Rh Sc Rh Rh Rh Sc Rh Rh Rh Sc Rh Rh Rh Hf Ir Ir Ir Hf Ir Ir Ir Hf Ir Ir Ir Hf Ir Ir Ir Hf Ir Ir Ir Hf Ir Ir Ir", "substrate_atoms": 24, "positions_from_the_learned_potential_A": [[2.75, 1.59, 6.8], [-1.37, 3.97, 6.88], [0.0, 1.6, 6.89], [1.37, 3.97, 6.88], [-0.0, 3.18, 9.08], [4.11, 0.8, 9.04], [2.75, 3.16, 9.04], [1.39, 0.8, 9.04], [5.5, 0.0, 11.28], [1.38, 2.38, 11.28], [2.75, 0.0, 11.28], [-1.38, 2.38, 11.28], [2.75, 1.6, 13.53], [-1.38, 3.97, 13.53], [-0.0, 1.59, 13.53], [1.37, 3.97, 13.53], [-0.0, 3.18, 15.76], [4.12, 0.79, 15.77], [2.75, 3.17, 15.77], [1.38, 0.8, 15.77], [2.75, 4.76, 18.02], [1.37, 2.38, 18.02], [-0.0, 4.76, 18.02], [4.12, 2.38, 18.02], [2.75, 4.76, 31.58], [-0.0, 4.75, 31.6], [-1.37, 2.38, 31.6], [1.37, 2.38, 31.6], [-0.01, 3.17, 29.38], [2.75, 3.18, 29.37], [1.37, 0.79, 29.37], [4.13, 0.79, 29.37], [2.75, 1.58, 27.1], [-0.0, 1.59, 27.1], [1.37, 3.97, 27.1], [-1.38, 3.97, 27.1], [2.75, 4.76, 24.82], [-0.0, 4.76, 24.82], [4.13, 2.38, 24.82], [1.37, 2.38, 24.82], [-0.0, 3.17, 22.53], [2.75, 3.17, 22.54], [1.37, 0.79, 22.54], [4.12, 0.79, 22.54], [2.74, 1.59, 20.27], [-0.0, 1.59, 20.27], [1.37, 3.97, 20.27], [-1.37, 3.96, 20.27]], "relaxed_positions_A": [[2.75, 1.59, 6.8], [-1.37, 3.97, 6.88], [0.0, 1.6, 6.89], [1.37, 3.97, 6.88], [-0.0, 3.18, 9.08], [4.11, 0.8, 9.04], [2.75, 3.16, 9.04], [1.39, 0.8, 9.04], [5.5, 0.0, 11.28], [1.38, 2.38, 11.28], [2.75, 0.0, 11.28], [-1.38, 2.38, 11.28], [2.75, 1.59, 13.53], [-1.38, 3.97, 13.53], [-0.0, 1.59, 13.53], [1.37, 3.97, 13.53], [-0.0, 3.18, 15.78], [4.12, 0.79, 15.77], [2.75, 3.18, 15.77], [1.37, 0.79, 15.77], [2.75, 4.76, 18.03], [1.37, 2.38, 18.02], [-0.0, 4.78, 18.01], [4.11, 2.38, 18.01], [2.76, 4.75, 31.59], [0.02, 4.75, 31.61], [-1.35, 2.37, 31.61], [1.39, 2.37, 31.61], [0.01, 3.16, 29.4], [2.76, 3.17, 29.38], [1.39, 0.78, 29.38], [4.14, 0.78, 29.38], [2.76, 1.58, 27.11], [0.01, 1.58, 27.11], [1.39, 3.96, 27.11], [-1.36, 3.96, 27.11], [2.76, 4.76, 24.83], [0.01, 4.76, 24.83], [4.13, 2.37, 24.83], [1.39, 2.37, 24.83], [0.0, 3.17, 22.56], [2.75, 3.17, 22.54], [1.38, 0.79, 22.54], [4.13, 0.79, 22.54], [2.75, 1.59, 20.28], [-0.0, 1.6, 20.28], [1.37, 3.96, 20.28], [-1.37, 3.96, 20.28]], "largest_force_eV_per_A": 0.025}, "run_times": ["structure search with the learned potential PET-MAD and D3 (48 atoms): 127 s on 16 vCPUs (AMD EPYC).", "r²SCAN+rVV10 relaxation of a slab in our DFT code, 3 runs (24 to 48 atoms): 32 to 85 s each on 16 vCPUs (AMD EPYC).", "r²SCAN+rVV10 single point of a slab in our DFT code, 3 runs (24 to 48 atoms): 33 to 184 s each on 16 vCPUs (AMD EPYC)."]}